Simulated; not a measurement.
{"series": "dissociative adsorption, as the crystal changes (reaction: AsH₃(g) → AsH₂* + H*; face: (11-20); cover of the other sites: none; site: two bonded surface atoms)", "what_changes": "the crystal", "about": "These values are gathered from the members' own records, and the series may have further members that aren't given here. A pair of members is compared in the methods that have both. The methods disagree on it if two put it in opposite orders, each by more than any stated margin, and it's otherwise too close to tell if one is within that margin. Signs are counted likewise. A percentage is null where the mean size is within the margin. Agreement between methods doesn't show that they're right.", "quantities": [{"quantity": "the barrier from the lowest earlier minimum on the surface to the saddle, in eV", "methods_and_checks": ["Plane-wave PAW DFT on slabs in VASP 6.6.1, with no zero-point terms. A learned potential proposed the structures, r²SCAN+rVV10 converged them, and any other method is a single point on those. This sort of step missed our check against measurements. Against 3 measured activation energies of hydrides' and HCl's sticking on Si(001) and Ge(001), with zero-point terms added and the lowest of our mechanisms for each, r²SCAN+rVV10 was off by 0.33 eV on average (98% of their mean size), and too low in each. On the same structures the error was 0.26 eV (77%) in HSE06-D3(BJ), 0.21 eV (62%) in rev-vdW-DF2, 0.19 eV (57%) in RPBE. An apparent activation energy of sticking is only a rough measure of the saddle's energy from the gas. These checks, and any counts of repeated searches, are from calculations in our DFT code, another code. On our DFT code's structures for 81 cases, VASP's barriers and energies differed from that code's by a mean 0.016 eV in r²SCAN+rVV10 (1.4% of their mean size), by 0.009 eV or less in HSE06-D3(BJ) and RPBE (under 1%), and by 0.031 eV in rev-vdW-DF2 (3%). In the 38 quickest of 64 cases that were repeated whole, r²SCAN+rVV10's values differed by a median 0.013 eV (1%). But three of those searches ended with another path or site, and had values up to fourfold, or 1.5 eV, apart. RPBE has no dispersion term, so can put a state that dispersion binds, as it does a large adsorbed molecule, far too high. The methods' agreement is therefore also counted without it."], "members": [{"member": "AlN, at two bonded surface atoms (bare Al and bare N)", "note": "Its own record lists a doubt. In its lowest product a fragment is also bonded to a further atom of the surface, and other members may have missed such a form.", "r²SCAN+rVV10": 0.97, "HSE06-D3(BJ)": 1.04, "rev-vdW-DF2": 0.95, "RPBE": 0.93}, {"member": "GaN, at two bonded surface atoms (bare Ga and bare N)", "note": "Its own record lists a doubt.", "r²SCAN+rVV10": 1.11, "HSE06-D3(BJ)": 1.16, "rev-vdW-DF2": 1.07, "RPBE": 1.02}], "agreement": {"margin": 0.03, "all methods but RPBE": {"on_each_member's_sign": {"agree": 2, "disagree": 0}, "on_each_pair's_order": {"agree": 1, "disagree": 0}}, "all methods": {"on_each_member's_sign": {"agree": 2, "disagree": 0}, "on_each_pair's_order": {"agree": 1, "disagree": 0}}, "HSE06-D3(BJ) against r²SCAN+rVV10": {"on_each_member's_sign": {"agree": 2, "disagree": 0}, "on_each_pair's_order": {"agree": 1, "disagree": 0}, "mean_difference": 0.06, "mean_absolute_difference_as_percent_of_the_mean_size": 5.8, "mean_absolute_difference_in_changes_between_members_as_percent_of_their_mean_size": 14.3}, "rev-vdW-DF2 against r²SCAN+rVV10": {"on_each_member's_sign": {"agree": 2, "disagree": 0}, "on_each_pair's_order": {"agree": 1, "disagree": 0}, "mean_difference": -0.03, "mean_absolute_difference_as_percent_of_the_mean_size": 2.9, "mean_absolute_difference_in_changes_between_members_as_percent_of_their_mean_size": 14.3}, "RPBE against r²SCAN+rVV10": {"on_each_member's_sign": {"agree": 2, "disagree": 0}, "on_each_pair's_order": {"agree": 1, "disagree": 0}, "mean_difference": -0.065, "mean_absolute_difference_as_percent_of_the_mean_size": 6.2, "mean_absolute_difference_in_changes_between_members_as_percent_of_their_mean_size": 35.7}}}, {"quantity": "the largest rise on the whole way from the reactants to the products, any desorption included, in eV", "methods_and_checks": ["Plane-wave PAW DFT on slabs in VASP 6.6.1, with no zero-point terms. A learned potential proposed the structures, r²SCAN+rVV10 converged them, and any other method is a single point on those. This sort of step missed our check against measurements. Against 3 measured activation energies of hydrides' and HCl's sticking on Si(001) and Ge(001), with zero-point terms added and the lowest of our mechanisms for each, r²SCAN+rVV10 was off by 0.33 eV on average (98% of their mean size), and too low in each. On the same structures the error was 0.26 eV (77%) in HSE06-D3(BJ), 0.21 eV (62%) in rev-vdW-DF2, 0.19 eV (57%) in RPBE. An apparent activation energy of sticking is only a rough measure of the saddle's energy from the gas. These checks, and any counts of repeated searches, are from calculations in our DFT code, another code. On our DFT code's structures for 81 cases, VASP's barriers and energies differed from that code's by a mean 0.016 eV in r²SCAN+rVV10 (1.4% of their mean size), by 0.009 eV or less in HSE06-D3(BJ) and RPBE (under 1%), and by 0.031 eV in rev-vdW-DF2 (3%). In the 38 quickest of 64 cases that were repeated whole, r²SCAN+rVV10's values differed by a median 0.013 eV (1%). But three of those searches ended with another path or site, and had values up to fourfold, or 1.5 eV, apart. RPBE has no dispersion term, so can put a state that dispersion binds, as it does a large adsorbed molecule, far too high. The methods' agreement is therefore also counted without it."], "members": [{"member": "AlN, at two bonded surface atoms (bare Al and bare N)", "note": "Its own record lists a doubt. In its lowest product a fragment is also bonded to a further atom of the surface, and other members may have missed such a form.", "r²SCAN+rVV10": 0.97, "HSE06-D3(BJ)": 1.04, "rev-vdW-DF2": 0.95, "RPBE": 0.93}, {"member": "GaN, at two bonded surface atoms (bare Ga and bare N)", "note": "Its own record lists a doubt.", "r²SCAN+rVV10": 1.11, "HSE06-D3(BJ)": 1.16, "rev-vdW-DF2": 1.07, "RPBE": 1.02}], "agreement": {"margin": 0.03, "all methods but RPBE": {"on_each_member's_sign": {"agree": 2, "disagree": 0}, "on_each_pair's_order": {"agree": 1, "disagree": 0}}, "all methods": {"on_each_member's_sign": {"agree": 2, "disagree": 0}, "on_each_pair's_order": {"agree": 1, "disagree": 0}}, "HSE06-D3(BJ) against r²SCAN+rVV10": {"on_each_member's_sign": {"agree": 2, "disagree": 0}, "on_each_pair's_order": {"agree": 1, "disagree": 0}, "mean_difference": 0.06, "mean_absolute_difference_as_percent_of_the_mean_size": 5.8, "mean_absolute_difference_in_changes_between_members_as_percent_of_their_mean_size": 14.3}, "rev-vdW-DF2 against r²SCAN+rVV10": {"on_each_member's_sign": {"agree": 2, "disagree": 0}, "on_each_pair's_order": {"agree": 1, "disagree": 0}, "mean_difference": -0.03, "mean_absolute_difference_as_percent_of_the_mean_size": 2.9, "mean_absolute_difference_in_changes_between_members_as_percent_of_their_mean_size": 14.3}, "RPBE against r²SCAN+rVV10": {"on_each_member's_sign": {"agree": 2, "disagree": 0}, "on_each_pair's_order": {"agree": 1, "disagree": 0}, "mean_difference": -0.065, "mean_absolute_difference_as_percent_of_the_mean_size": 6.2, "mean_absolute_difference_in_changes_between_members_as_percent_of_their_mean_size": 35.7}}}, {"quantity": "the saddle's energy from the gas, in eV", "methods_and_checks": ["Plane-wave PAW DFT on slabs in VASP 6.6.1, with no zero-point terms. A learned potential proposed the structures, r²SCAN+rVV10 converged them, and any other method is a single point on those. This sort of step missed our check against measurements. Against 3 measured activation energies of hydrides' and HCl's sticking on Si(001) and Ge(001), with zero-point terms added and the lowest of our mechanisms for each, r²SCAN+rVV10 was off by 0.33 eV on average (98% of their mean size), and too low in each. On the same structures the error was 0.26 eV (77%) in HSE06-D3(BJ), 0.21 eV (62%) in rev-vdW-DF2, 0.19 eV (57%) in RPBE. An apparent activation energy of sticking is only a rough measure of the saddle's energy from the gas. These checks, and any counts of repeated searches, are from calculations in our DFT code, another code. On our DFT code's structures for 81 cases, VASP's barriers and energies differed from that code's by a mean 0.016 eV in r²SCAN+rVV10 (1.4% of their mean size), by 0.009 eV or less in HSE06-D3(BJ) and RPBE (under 1%), and by 0.031 eV in rev-vdW-DF2 (3%). In the 38 quickest of 64 cases that were repeated whole, r²SCAN+rVV10's values differed by a median 0.013 eV (1%). But three of those searches ended with another path or site, and had values up to fourfold, or 1.5 eV, apart. RPBE has no dispersion term, so can put a state that dispersion binds, as it does a large adsorbed molecule, far too high. The methods' agreement is therefore also counted without it."], "members": [{"member": "AlN, at two bonded surface atoms (bare Al and bare N)", "note": "Its own record lists a doubt. In its lowest product a fragment is also bonded to a further atom of the surface, and other members may have missed such a form.", "r²SCAN+rVV10": 0.07, "HSE06-D3(BJ)": -0.04, "rev-vdW-DF2": 0.16, "RPBE": 0.64}, {"member": "GaN, at two bonded surface atoms (bare Ga and bare N)", "note": "Its own record lists a doubt.", "r²SCAN+rVV10": 0.24, "HSE06-D3(BJ)": 0.16, "rev-vdW-DF2": 0.35, "RPBE": 0.85}], "agreement": {"margin": 0.03, "all methods but RPBE": {"on_each_member's_sign": {"agree": 1, "disagree": 1}, "on_each_pair's_order": {"agree": 1, "disagree": 0}}, "all methods": {"on_each_member's_sign": {"agree": 1, "disagree": 1}, "on_each_pair's_order": {"agree": 1, "disagree": 0}}, "HSE06-D3(BJ) against r²SCAN+rVV10": {"on_each_member's_sign": {"agree": 1, "disagree": 1}, "on_each_pair's_order": {"agree": 1, "disagree": 0}, "mean_difference": -0.095, "mean_absolute_difference_as_percent_of_the_mean_size": 61.3, "mean_absolute_difference_in_changes_between_members_as_percent_of_their_mean_size": 17.6}, "rev-vdW-DF2 against r²SCAN+rVV10": {"on_each_member's_sign": {"agree": 2, "disagree": 0}, "on_each_pair's_order": {"agree": 1, "disagree": 0}, "mean_difference": 0.1, "mean_absolute_difference_as_percent_of_the_mean_size": 64.5, "mean_absolute_difference_in_changes_between_members_as_percent_of_their_mean_size": 11.8}, "RPBE against r²SCAN+rVV10": {"on_each_member's_sign": {"agree": 2, "disagree": 0}, "on_each_pair's_order": {"agree": 1, "disagree": 0}, "mean_difference": 0.59, "mean_absolute_difference_as_percent_of_the_mean_size": 380.6, "mean_absolute_difference_in_changes_between_members_as_percent_of_their_mean_size": 23.5}}}, {"quantity": "the adsorption energy, in eV", "methods_and_checks": ["Plane-wave PAW DFT on slabs in VASP 6.6.1, with no zero-point terms. A learned potential proposed the structures, r²SCAN+rVV10 converged them, and any other method is a single point on those. This sort of step missed our check against measurements. Against 3 measured activation energies of hydrides' and HCl's sticking on Si(001) and Ge(001), with zero-point terms added and the lowest of our mechanisms for each, r²SCAN+rVV10 was off by 0.33 eV on average (98% of their mean size), and too low in each. On the same structures the error was 0.26 eV (77%) in HSE06-D3(BJ), 0.21 eV (62%) in rev-vdW-DF2, 0.19 eV (57%) in RPBE. An apparent activation energy of sticking is only a rough measure of the saddle's energy from the gas. These checks, and any counts of repeated searches, are from calculations in our DFT code, another code. On our DFT code's structures for 81 cases, VASP's barriers and energies differed from that code's by a mean 0.016 eV in r²SCAN+rVV10 (1.4% of their mean size), by 0.009 eV or less in HSE06-D3(BJ) and RPBE (under 1%), and by 0.031 eV in rev-vdW-DF2 (3%). In the 38 quickest of 64 cases that were repeated whole, r²SCAN+rVV10's values differed by a median 0.013 eV (1%). But three of those searches ended with another path or site, and had values up to fourfold, or 1.5 eV, apart. RPBE has no dispersion term, so can put a state that dispersion binds, as it does a large adsorbed molecule, far too high. The methods' agreement is therefore also counted without it."], "members": [{"member": "AlN, at two bonded surface atoms (bare Al and bare N)", "note": "Its own record lists a doubt. In its lowest product a fragment is also bonded to a further atom of the surface, and other members may have missed such a form.", "r²SCAN+rVV10": -0.9, "HSE06-D3(BJ)": -1.07, "rev-vdW-DF2": -0.79, "RPBE": -0.29}, {"member": "GaN, at two bonded surface atoms (bare Ga and bare N)", "note": "Its own record lists a doubt.", "r²SCAN+rVV10": -0.87, "HSE06-D3(BJ)": -1.0, "rev-vdW-DF2": -0.72, "RPBE": -0.17}], "agreement": {"margin": 0.03, "all methods but RPBE": {"on_each_member's_sign": {"agree": 2, "disagree": 0}, "on_each_pair's_order": {"agree": 0, "disagree": 0, "too_close_to_tell": 1}}, "all methods": {"on_each_member's_sign": {"agree": 2, "disagree": 0}, "on_each_pair's_order": {"agree": 0, "disagree": 0, "too_close_to_tell": 1}}, "HSE06-D3(BJ) against r²SCAN+rVV10": {"on_each_member's_sign": {"agree": 2, "disagree": 0}, "on_each_pair's_order": {"agree": 0, "disagree": 0, "too_close_to_tell": 1}, "mean_difference": -0.15, "mean_absolute_difference_as_percent_of_the_mean_size": 16.9, "mean_absolute_difference_in_changes_between_members_as_percent_of_their_mean_size": 133.3}, "rev-vdW-DF2 against r²SCAN+rVV10": {"on_each_member's_sign": {"agree": 2, "disagree": 0}, "on_each_pair's_order": {"agree": 0, "disagree": 0, "too_close_to_tell": 1}, "mean_difference": 0.13, "mean_absolute_difference_as_percent_of_the_mean_size": 14.7, "mean_absolute_difference_in_changes_between_members_as_percent_of_their_mean_size": 133.3}, "RPBE against r²SCAN+rVV10": {"on_each_member's_sign": {"agree": 2, "disagree": 0}, "on_each_pair's_order": {"agree": 0, "disagree": 0, "too_close_to_tell": 1}, "mean_difference": 0.655, "mean_absolute_difference_as_percent_of_the_mean_size": 74.0, "mean_absolute_difference_in_changes_between_members_as_percent_of_their_mean_size": 300.0}}}, {"quantity": "the reaction energy, in eV", "methods_and_checks": ["Plane-wave PAW DFT on slabs in VASP 6.6.1, with no zero-point terms. A learned potential proposed the structures, r²SCAN+rVV10 converged them, and any other method is a single point on those. This sort of step missed our check against measurements. Against 3 measured activation energies of hydrides' and HCl's sticking on Si(001) and Ge(001), with zero-point terms added and the lowest of our mechanisms for each, r²SCAN+rVV10 was off by 0.33 eV on average (98% of their mean size), and too low in each. On the same structures the error was 0.26 eV (77%) in HSE06-D3(BJ), 0.21 eV (62%) in rev-vdW-DF2, 0.19 eV (57%) in RPBE. An apparent activation energy of sticking is only a rough measure of the saddle's energy from the gas. These checks, and any counts of repeated searches, are from calculations in our DFT code, another code. On our DFT code's structures for 81 cases, VASP's barriers and energies differed from that code's by a mean 0.016 eV in r²SCAN+rVV10 (1.4% of their mean size), by 0.009 eV or less in HSE06-D3(BJ) and RPBE (under 1%), and by 0.031 eV in rev-vdW-DF2 (3%). In the 38 quickest of 64 cases that were repeated whole, r²SCAN+rVV10's values differed by a median 0.013 eV (1%). But three of those searches ended with another path or site, and had values up to fourfold, or 1.5 eV, apart. RPBE has no dispersion term, so can put a state that dispersion binds, as it does a large adsorbed molecule, far too high. The methods' agreement is therefore also counted without it."], "members": [{"member": "AlN, at two bonded surface atoms (bare Al and bare N)", "note": "Its own record lists a doubt. In its lowest product a fragment is also bonded to a further atom of the surface, and other members may have missed such a form.", "r²SCAN+rVV10": -1.77, "HSE06-D3(BJ)": -2.03, "rev-vdW-DF2": -1.63, "RPBE": -1.01}, {"member": "GaN, at two bonded surface atoms (bare Ga and bare N)", "note": "Its own record lists a doubt.", "r²SCAN+rVV10": -1.9, "HSE06-D3(BJ)": -2.06, "rev-vdW-DF2": -1.69, "RPBE": -1.12}], "agreement": {"margin": 0.03, "all methods but RPBE": {"on_each_member's_sign": {"agree": 2, "disagree": 0}, "on_each_pair's_order": {"agree": 0, "disagree": 0, "too_close_to_tell": 1}}, "all methods": {"on_each_member's_sign": {"agree": 2, "disagree": 0}, "on_each_pair's_order": {"agree": 0, "disagree": 0, "too_close_to_tell": 1}}, "HSE06-D3(BJ) against r²SCAN+rVV10": {"on_each_member's_sign": {"agree": 2, "disagree": 0}, "on_each_pair's_order": {"agree": 0, "disagree": 0, "too_close_to_tell": 1}, "mean_difference": -0.21, "mean_absolute_difference_as_percent_of_the_mean_size": 11.4, "mean_absolute_difference_in_changes_between_members_as_percent_of_their_mean_size": 76.9}, "rev-vdW-DF2 against r²SCAN+rVV10": {"on_each_member's_sign": {"agree": 2, "disagree": 0}, "on_each_pair's_order": {"agree": 1, "disagree": 0}, "mean_difference": 0.175, "mean_absolute_difference_as_percent_of_the_mean_size": 9.5, "mean_absolute_difference_in_changes_between_members_as_percent_of_their_mean_size": 53.8}, "RPBE against r²SCAN+rVV10": {"on_each_member's_sign": {"agree": 2, "disagree": 0}, "on_each_pair's_order": {"agree": 1, "disagree": 0}, "mean_difference": 0.77, "mean_absolute_difference_as_percent_of_the_mean_size": 42.0, "mean_absolute_difference_in_changes_between_members_as_percent_of_their_mean_size": 15.4}}}]}